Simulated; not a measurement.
{"formula": "Al2SnTe", "space_group": "I-42d", "property": "refractive index and optical absorption", "method": {"name": "r²SCAN+rVV10 by independent particles, moved to HSE06's gap, without excitons, local fields, phonons or spin–orbit coupling", "program": "dft", "known_error": "In our tests on 54 crystals with direct gaps over 1.2 eV, it missed the refractive index measured below the gap by 3% on average, while Abbe numbers were about a quarter too high, and absorption near the edge was often only half the measured."}, "notes": ["If p, d or f levels of Te form a band edge, spin–orbit coupling mixes them, which can brighten a weak or forbidden transition, though not one that parity forbids.", "The onsets share the error of HSE06's gap. In our tests on 150 semiconductors to which it gave 1 to 4 eV, HSE06 missed the measured gap by 0.3 eV on average, and was up to about 1 eV too narrow in ionic ones.", "The remaining notes are on the crystal's structure and ground state.", "The gap in r²SCAN+rVV10 is typically 20 to 30% too narrow, by our tests.", "With spin–orbit coupling a gap in r²SCAN+rVV10 is usually too narrow, so it needn't be nearer the real one than the gap without."], "caution": "Some of these results are doubtful; see the notes after them.", "values": {"refractive_index_at_long_wavelengths": 3.3, "electronic_permittivity": 10.9, "refractive_index_at_589_nm": 4.3, "refractive_index_at_589_nm_by_polarisation": {"across c": 4.23, "along c": 4.43}, "birefringence_at_long_wavelengths": 0.032, "birefringence_at_589_nm": 0.196, "abbe_number": null, "onset_of_direct_absorption_at_1_per_μm_eV": 1.97, "onset_above_band_gap_eV": 0.33, "onset_of_direct_absorption_at_10_per_μm_eV": 2.31, "direct_absorption_at_589_nm_per_μm": 4.2, "efficiency_of_an_ideal_solar_cell_0.5_μm_thick_by_direct_absorption_percent": 19.1}, "structure": {"cell": {"a": 6.21, "c": 12.451}, "sites": [["Al", "8d", 0.2336, 0.25, 0.125], ["Sn", "4a", 0, 0, 0], ["Te", "4b", 0, 0, 0.5]], "relaxed_in": "r²SCAN+rVV10", "starting_structure": "a calculated one from the Alexandria database"}, "ground_state": {"method": "r²SCAN+rVV10", "program": "dft", "energy_above_hull_meV_per_atom": 82, "magnetic_order": "none"}, "notes_on_the_results": {"notes": ["Every transition is moved up by 0.31 eV, which makes the least direct gap 1.71 eV, as in HSE06. The band gap in HSE06 is 1.64 eV, and without phonons nothing is absorbed between the two.", "The transition across r²SCAN+rVV10's least direct gap, at Γ, is weak: its Kane energy 2|p|²/m is 0.06 eV, as a mean over polarisations (0.09 across c and 0.00 along c). That is summed over the 3 transitions within about 0.03 eV of the lowest. The first transition at that point whose mean Kane energy is 1 eV or more lies 0.26 eV higher.", "The polarisations' onsets lie close together: their spread, from where one reaches 1 per μm to where all do, is 0.04 eV.", "Up to 9 eV, the mean ε₂, smoothed, has a peak of 20 at 3.4 eV.", "Light of 589 nm lies above the direct gap, so the index there is the real part of a complex one, which we haven't tested and which can change fast with the wavelength. The mean index rises by 0.6459 from 656 to 486 nm, for an Abbe number of 5.1, which doesn't count, since the crystal absorbs at or near those wavelengths.", "Sunlight (AM1.5G) offers 24.3 mA/cm² above the band gap of 1.64 eV, of which a film 500 nm thick on a mirror, with no reflection at its front, absorbs 15.6 by direct transitions. With only the radiative loss of a perfect absorber with that gap, a film's efficiency would be 19.1%.", "Spin–orbit coupling, which is left out, narrows the least direct gap by 0.18 eV, and may move the onsets by as much. The absorption at 589 nm could then be much stronger."]}, "run_times": {"this_property": ["HSE06 single point with band energies (8 atoms, 75 k-points, bands at 7 k-points): 24 s on 16 vCPUs (AMD EPYC).", "r²SCAN+rVV10 single point with independent-particle optics, 2 runs (8 atoms, 75 k-points): 28 s (1 k-point for the optics, 14 empty bands) and 85 s (43 empty bands) on 4 vCPUs (AMD EPYC).", "Together these used 14 vCPU-minutes."]}}